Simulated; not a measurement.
{"formula": "Gd3Cu4Ge4", "space_group": "Immm", "property": "orbital make-up of the electronic states", "method": {"name": "r²SCAN, with Löwdin's projections of the states", "program": "our DFT code", "known_error": "In our tests on 61 crystals, our DFT code and VASP agreed within 0.05 eV on a centre and 1 point on a share nine times in ten, but another choice of orbitals often changes a share by 10 to 60% of itself, and typically moves a centre by 0.1 eV, or by 0.3 for an early metal's d and 0.7 for a metal's p."}, "notes": ["Our DFT code projects the states on free atoms' orbitals, made orthogonal by Löwdin's method, and our own script averages over energy, so counts and shares are approximate.", "A shell's centre is the mean energy of the middle 80% of its filled states, over all its element's atoms, and its marks are the means around their 10% and 90% points. Its count includes its share of the bonds, so a formally empty shell has one too.", "r²SCAN puts Gd's filled 4f states about 3 eV too high, and its empty ones too low.", "Energies are from the Fermi level, and states are counted down to −12 eV, or −17 for Gd 5d, Ge 4s and Ge 4p. A shell may have gaps between its marks, so its centre is a mean and needn't be a level. Weight in a distant band can pull a mark far out, and the centre too.", "Densities of states are of both spins, and are converged to about 5%, except beside narrow peaks and in dips. Those at the Fermi level are averaged over about 0.1 eV, so beside a steep edge they take in its tail.", "The rest of the states lies in shells that aren't named, such as most elements' outer s, or in no orbital, as between the atoms. Most metals' empty p shells aren't projected on, so their neighbours' counts and shares take in part of that weight.", "The d shell of Gd is wide enough to take in part of the neighbours' states, so its weight in the filled states and at the Fermi level can be too high.", "These states are calculated without spin–orbit coupling, which would split Gd 4f.", "The remaining notes are on the crystal's structure and ground state.", "r²SCAN can choose the wrong magnetic order in a metal."], "caution": "The crystal's structure or ground state is in some doubt; see the notes after the results.", "values": {"filled_shells": {"Gd 5d": {"electrons_per_atom": 2.3, "centre_eV": -2.73, "lower_mark_eV": -8.0, "upper_mark_eV": -0.5}, "Gd 4f": {"electrons_per_atom": 7.0, "centre_eV": -5.17, "lower_mark_eV": -5.3, "upper_mark_eV": -5.1}, "Cu 3d": {"electrons_per_atom": 9.7, "centre_eV": -3.21, "lower_mark_eV": -4.1, "upper_mark_eV": -2.1}, "Ge 4s": {"electrons_per_atom": 1.4, "centre_eV": -8.85, "lower_mark_eV": -10.3, "upper_mark_eV": -4.3}, "Ge 4p": {"electrons_per_atom": 3.2, "centre_eV": -2.8, "lower_mark_eV": -5.4, "upper_mark_eV": -0.8}}, "states_at_the_fermi_level_per_eV_per_atom": 0.21, "mean_states_per_eV_per_atom_in_ranges_from_the_fermi_level": {"−1.5 to 0 eV": 0.55, "−0.3 to 0 eV": 0.24, "0 to 0.3 eV": 0.17, "0 to 1.5 eV": 0.29}, "shares_at_the_fermi_level_percent": {"Gd 5d": 41, "Ge 4p": 32, "Cu 3d": 15, "Gd 4f": 3, "Ge 4s": 2, "the rest": 6}, "states_at_the_fermi_level_per_eV_per_atom_of_its_element": {"Gd 5d": 0.32, "Gd 4f": 0.021, "Cu 3d": 0.087, "Ge 4s": 0.013, "Ge 4p": 0.18}}, "structure": {"cell": {"a": 4.225, "b": 6.637, "c": 13.991}, "sites": [["Gd", "2a", 0, 0, 0], ["Gd", "4j", 0.5, 0, 0.3682], ["Cu", "8l", 0, 0.3128, 0.3326], ["Ge", "4h", 0, 0.1889, 0.5], ["Ge", "4i", 0, 0, 0.2165]], "relaxed_in": "r²SCAN", "starting_structure": "a calculated one from the Materials Project"}, "ground_state": {"method": "r²SCAN", "program": "our DFT code", "energy_above_hull_meV_per_atom": 0, "magnetic_order": "antiferromagnetic", "kind_of_order_is_decided_in_this_method": false}, "notes_on_the_results": {"notes": ["Within 1.5 eV of the Fermi level the density of states, per eV and atom and averaged over about 0.1 eV, is highest (0.83) at −1.05 eV. Within 1.5 eV of the Fermi level it is lowest (0.14) at +0.35 eV.", "The remaining notes are on the crystal's structure and ground state.", "The magnetic order is undecided, since the lowest states are too close to rank with confidence."]}, "run_times": {"this_property": ["Our DFT code, r²SCAN single point with density of states (22 atoms, 162 k-points, 800-point k-mesh for the density of states, spin-polarised): 1.9 min on 16 vCPUs (AMD EPYC)."]}}